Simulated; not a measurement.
{"material": "amorphous Si₃N₄", "defect": "interstitial C", "method": "These results are calculated by density functional theory, in the hybrid HSE06 unless a key names another functional. The film is modelled by 6 periodic cells, with no surface, which were chosen from 32 for a low energy, a wide gap and few dangling bonds. First learned NEP potentials quenched them from the melt at about 20 K/ps and a chosen density, with springs against gas molecules, and the learned PET-MAD-S 1.6 annealed those. r²SCAN then aged each by keeping whichever of over 100 local disturbances lowered it, and r²SCAN+rVV10 relaxed it to zero stress. Plain r²SCAN then relaxed its atoms once more. Each site is a random hollow of a cell. The film only relaxes about the defect, and isn't melted or annealed with it, so an impurity that was there during growth may be bonded otherwise. The search can move the defect by a bond or more, and to another place at each charge. Our plane-wave PAW DFT code relaxed each charge at fixed volume and spin, first in r²SCAN (500 eV) from distorted starts and from the neighbouring charges' structures, and then in HSE06 (450 eV) from the best of those, and at some sites also from the bond that two holes make in the cell with nothing added, at Γ. Spin–orbit coupling and zero-point motion are left out. Charged cells have Kumagai and Oba's correction, and vertical levels that of Gake et al., both in our own code, with the film's dielectric constants from perturbation theory in r²SCAN, at Γ in one to three of its cells. A carrier that is trapped away from the defect gets a point charge of its own, even in a neutral cell. Where such a neutral has one pair and no spin, the defect's point charge is shifted by the dipole of the ions' moves. With a distant carrier the correction is rough, and can be off by more than the error stated below.", "known_error": "In our tests, mostly on vacancies, H and main-group guests in oxides and nitrides, a site's thermodynamic level in HSE06 moved by 0.05 eV in VASP at the same structures (root mean square), by 0.2 in a cell four times as large, and by 0.2 with 60% more starts, which moved a mean of six sites by 0.1. Most hardly moved, and a few by 1 eV or more. Those starts moved HSE06's vertical levels by 0.4 eV, and formation energies in both HSE06 and r²SCAN by 0.2, apart from two sites in Si₃N₄. Where we compared them, HSE06's gaps of such cells lay from about 1.5 eV under measured ones (SiO₂ and AlN) to about 1 over (Nb₂O₅), so whether a level near an edge is in a real film's gap isn't settled.", "check_against_measurements": "We found no measured level of an identified defect in an amorphous nitride. In HSE06, eleven vertical levels in amorphous oxides were 0.9 eV from measured absorption, photoemission and detrapping energies (root mean square), which misses our bar of 0.6, though an absorption also has the attraction that these leave out. The error in a change was 1.2 eV, against 2.1 for predicting none. HSE06's thermodynamic levels in two silicate glasses failed against redox potentials in melts: under 80% of pairs were in order, and changes were worse than predicting none. A melt compensates each charge and these cells don't, and the errors follow the defect's charge, by about 1 eV for each unit.", "definitions": "A level is the Fermi level at which two relaxed charges are equal in energy, whatever barrier lies between them. A vertical level keeps the atoms of its first charge, and has no attraction between electron and hole. Each method's edges are its own highest filled and lowest empty levels of the same cell with nothing added. They can be tail states, and they and the film's own traps can lie on the miscoordinated atoms that a fast quench leaves. U is the level at which a charge gains an electron less that at which it loses one. It is given only at sites where every carrier is on or beside the defect, and the spin on the C changes in both steps with no bond between anions made or broken, so its mean needn't be the difference of the mean levels. A carrier counts as spread if under about half of it lies in a sphere of 15 atoms' volume. So small a cell can't hold a shallow, hydrogen-like state. A state with no unpaired electron is spin-restricted. Some vertical levels' final states were also tried with two unpaired electrons, of parallel or opposed spins, and the lowest that is on or beside the defect counts. Each method has its own state of each charge, which is the lowest that it found before any correction, except that one with a spread carrier has to be 0.7 eV lower to count, and one with a carrier trapped elsewhere 0.5 eV. Charges that weren't tried can be lower, as the film itself can trap further carriers. A bond is any contact within 0.45 Å of the covalent radii's sum that no third atom bridges at over 80°. But two cations, or two anions, that have two N or O neighbours in common count as bonded only if they share a filled orbital near the gap. Formation energies have the Fermi level at the method's own valence edge, and exchange atoms with graphite. They leave out what the glass itself gained, where undoing the defect shows a gain. If the C held all the change, its formal valence would be the charge.", "charges_tried": ["+3", "+2", "+1", "0", "−1", "−2", "−3"], "charges_left_out_as_too_large_for_the_cell": ["+4", "−4"], "sites": 6, "levels": [{"charges": "+3/+2", "above_valence_edge_in_hse06_ev": null, "below_conduction_edge_in_hse06_ev": null, "above_valence_edge_by_site_in_hse06_ev": [-0.99, -0.18, -0.27, null, 1.42, -0.32], "above_valence_edge_where_all_carriers_are_on_or_beside_the_defect_in_hse06_ev": {"mean": -0.99, "sites": 1}, "above_valence_edge_in_r2scan_ev": null, "notes_on_hse06": ["At 4 of the 6 sites it lies below the valence edge, so charge +3 is at best metastable.", "At 4 of the 6 sites a carrier lies mainly on the film's atoms beyond the defect's first neighbours at charge +3, in a trap that the film has anyway or that the defect made.", "At 1 of the 6 sites there is no value, as our model of point charges can't reliably place the carriers of charge +3."]}, {"charges": "+2/+1", "above_valence_edge_in_hse06_ev": {"mean": 1.15, "standard_deviation": 0.74, "sites": 6}, "below_conduction_edge_in_hse06_ev": {"mean": 3.06, "standard_deviation": 0.64, "sites": 6}, "above_valence_edge_by_site_in_hse06_ev": [1.8, 1.62, 0.97, 1.71, -0.14, 0.92], "above_valence_edge_where_all_carriers_are_on_or_beside_the_defect_in_hse06_ev": {"mean": 1.03, "standard_deviation": 0.76, "sites": 5}, "above_valence_edge_in_r2scan_ev": {"mean": 0.42, "standard_deviation": 0.73, "sites": 6}, "notes_on_hse06": ["At 1 of the 6 sites the spin changes on the atoms beside the C, and hardly on the C itself.", "At 1 of the 6 sites a carrier lies mainly on the film's atoms beyond the defect's first neighbours at charge +1, in a trap that the film has anyway or that the defect made.", "At 1 of the 6 sites it lies below the valence edge, so charge +2 is at best metastable."]}, {"charges": "+1/0", "above_valence_edge_in_hse06_ev": {"mean": 1.32, "standard_deviation": 0.76, "sites": 6}, "below_conduction_edge_in_hse06_ev": {"mean": 2.89, "standard_deviation": 0.72, "sites": 6}, "above_valence_edge_by_site_in_hse06_ev": [2.7, 0.66, 0.82, 1.62, 1.25, 0.86], "above_valence_edge_where_all_carriers_are_on_or_beside_the_defect_in_hse06_ev": {"mean": 1.26, "standard_deviation": 0.84, "sites": 5}, "above_valence_edge_in_r2scan_ev": {"mean": 0.73, "standard_deviation": 0.73, "sites": 6}, "notes_on_hse06": ["At 1 of the 6 sites the spin changes on the atoms beside the C, and hardly on the C itself.", "At 1 of the 6 sites a carrier lies mainly on the film's atoms beyond the defect's first neighbours at charge +1 and 0, in a trap that the film has anyway or that the defect made."]}, {"charges": "0/−1", "above_valence_edge_in_hse06_ev": {"mean": 2.75, "standard_deviation": 0.4, "sites": 6}, "below_conduction_edge_in_hse06_ev": {"mean": 1.46, "standard_deviation": 0.5, "sites": 6}, "above_valence_edge_by_site_in_hse06_ev": [2.34, 3.06, 2.17, 2.8, 2.99, 3.11], "above_valence_edge_where_all_carriers_are_on_or_beside_the_defect_in_hse06_ev": {"mean": 2.74, "standard_deviation": 0.44, "sites": 5}, "above_valence_edge_in_r2scan_ev": {"mean": 1.99, "standard_deviation": 0.46, "sites": 6}, "notes_on_hse06": ["At 2 of the 6 sites the spin changes on the atoms beside the C, and hardly on the C itself.", "At 1 of the 6 sites neither charge is the lowest anywhere in the gap.", "At 1 of the 6 sites a carrier lies mainly on the film's atoms beyond the defect's first neighbours at charge 0, in a trap that the film has anyway or that the defect made."]}, {"charges": "−1/−2", "above_valence_edge_in_hse06_ev": {"mean": 2.42, "standard_deviation": 0.69, "sites": 6}, "below_conduction_edge_in_hse06_ev": {"mean": 1.79, "standard_deviation": 0.68, "sites": 6}, "above_valence_edge_by_site_in_hse06_ev": [1.9, 3.59, 1.77, 2.32, 2.09, 2.84], "above_valence_edge_in_r2scan_ev": {"mean": 1.81, "standard_deviation": 0.64, "sites": 6}, "notes_on_hse06": ["At 2 of the 6 sites the spin changes on the atoms beside the C, and hardly on the C itself."]}, {"charges": "−2/−3", "above_valence_edge_in_hse06_ev": null, "below_conduction_edge_in_hse06_ev": null, "above_valence_edge_by_site_in_hse06_ev": [3.78, 4.09, null, 2.08, 3.3, null], "above_valence_edge_where_all_carriers_are_on_or_beside_the_defect_in_hse06_ev": {"mean": 3.09, "standard_deviation": 1.42, "sites": 2}, "above_valence_edge_in_r2scan_ev": null, "notes_on_hse06": ["At 2 of the 6 sites a carrier lies mainly on the film's atoms beyond the defect's first neighbours at charge −3, in a trap that the film has anyway or that the defect made.", "At 2 of the 6 sites there is no value, as our model of point charges can't reliably place the carriers of charge −3."]}, {"charges": "+3/+1", "above_valence_edge_in_hse06_ev": null, "below_conduction_edge_in_hse06_ev": null, "above_valence_edge_by_site_in_hse06_ev": [0.4, 0.72, 0.35, null, 0.64, 0.3], "above_valence_edge_where_all_carriers_are_on_or_beside_the_defect_in_hse06_ev": {"mean": 0.4, "sites": 1}, "above_valence_edge_in_r2scan_ev": null, "notes_on_hse06": ["At 4 of the 6 sites a carrier lies mainly on the film's atoms beyond the defect's first neighbours at charge +3, in a trap that the film has anyway or that the defect made.", "At 1 of the 6 sites neither charge is the lowest anywhere in the gap.", "At 1 of the 6 sites there is no value, as our model of point charges can't reliably place the carriers of charge +3."]}, {"charges": "+2/0", "above_valence_edge_in_hse06_ev": {"mean": 1.23, "standard_deviation": 0.62, "sites": 6}, "below_conduction_edge_in_hse06_ev": {"mean": 2.98, "standard_deviation": 0.54, "sites": 6}, "above_valence_edge_by_site_in_hse06_ev": [2.25, 1.14, 0.9, 1.67, 0.56, 0.89], "above_valence_edge_where_all_carriers_are_on_or_beside_the_defect_in_hse06_ev": {"mean": 1.15, "standard_deviation": 0.65, "sites": 5}, "above_valence_edge_in_r2scan_ev": {"mean": 0.58, "standard_deviation": 0.61, "sites": 6}, "notes_on_hse06": ["At 1 of the 6 sites a carrier lies mainly on the film's atoms beyond the defect's first neighbours at charge 0, in a trap that the film has anyway or that the defect made."]}, {"charges": "+1/−1", "above_valence_edge_in_hse06_ev": {"mean": 2.03, "standard_deviation": 0.35, "sites": 6}, "below_conduction_edge_in_hse06_ev": {"mean": 2.18, "standard_deviation": 0.37, "sites": 6}, "above_valence_edge_by_site_in_hse06_ev": [2.52, 1.86, 1.5, 2.21, 2.12, 1.99], "above_valence_edge_where_all_carriers_are_on_or_beside_the_defect_in_hse06_ev": {"mean": 2.0, "standard_deviation": 0.37, "sites": 5}, "above_valence_edge_in_r2scan_ev": {"mean": 1.36, "standard_deviation": 0.32, "sites": 6}, "notes_on_hse06": ["At 1 of the 6 sites a carrier lies mainly on the film's atoms beyond the defect's first neighbours at charge +1, in a trap that the film has anyway or that the defect made."]}, {"charges": "0/−2", "above_valence_edge_in_hse06_ev": {"mean": 2.58, "standard_deviation": 0.51, "sites": 6}, "below_conduction_edge_in_hse06_ev": {"mean": 1.63, "standard_deviation": 0.55, "sites": 6}, "above_valence_edge_by_site_in_hse06_ev": [2.12, 3.33, 1.97, 2.56, 2.54, 2.97], "above_valence_edge_where_all_carriers_are_on_or_beside_the_defect_in_hse06_ev": {"mean": 2.59, "standard_deviation": 0.57, "sites": 5}, "above_valence_edge_in_r2scan_ev": {"mean": 1.9, "standard_deviation": 0.52, "sites": 6}, "notes_on_hse06": ["At 1 of the 6 sites a carrier lies mainly on the film's atoms beyond the defect's first neighbours at charge 0, in a trap that the film has anyway or that the defect made."]}, {"charges": "−1/−3", "above_valence_edge_in_hse06_ev": null, "below_conduction_edge_in_hse06_ev": null, "above_valence_edge_by_site_in_hse06_ev": [2.84, 3.84, null, 2.2, 2.7, null], "above_valence_edge_where_all_carriers_are_on_or_beside_the_defect_in_hse06_ev": {"mean": 3.02, "standard_deviation": 1.16, "sites": 2}, "above_valence_edge_in_r2scan_ev": null, "notes_on_hse06": ["At 2 of the 6 sites a carrier lies mainly on the film's atoms beyond the defect's first neighbours at charge −3, in a trap that the film has anyway or that the defect made.", "At 2 of the 6 sites there is no value, as our model of point charges can't reliably place the carriers of charge −3."]}, {"charges": "+1/−2", "above_valence_edge_in_hse06_ev": {"mean": 2.16, "standard_deviation": 0.3, "sites": 6}, "below_conduction_edge_in_hse06_ev": {"mean": 2.05, "standard_deviation": 0.31, "sites": 6}, "above_valence_edge_by_site_in_hse06_ev": [2.32, 2.44, 1.59, 2.25, 2.11, 2.27], "above_valence_edge_where_all_carriers_are_on_or_beside_the_defect_in_hse06_ev": {"mean": 2.14, "standard_deviation": 0.33, "sites": 5}, "above_valence_edge_in_r2scan_ev": {"mean": 1.51, "standard_deviation": 0.3, "sites": 6}, "notes_on_hse06": ["At 1 of the 6 sites a carrier lies mainly on the film's atoms beyond the defect's first neighbours at charge +1, in a trap that the film has anyway or that the defect made."]}, {"charges": "0/−3", "above_valence_edge_in_hse06_ev": null, "below_conduction_edge_in_hse06_ev": null, "above_valence_edge_by_site_in_hse06_ev": [2.67, 3.58, null, 2.4, 2.79, null], "above_valence_edge_where_all_carriers_are_on_or_beside_the_defect_in_hse06_ev": {"mean": 3.58, "sites": 1}, "above_valence_edge_in_r2scan_ev": null, "notes_on_hse06": ["At 2 of the 6 sites a carrier lies mainly on the film's atoms beyond the defect's first neighbours at charge −3, in a trap that the film has anyway or that the defect made.", "At 2 of the 6 sites there is no value, as our model of point charges can't reliably place the carriers of charge −3.", "At 1 of the 6 sites a carrier lies mainly on the film's atoms beyond the defect's first neighbours at charge 0, in a trap that the film has anyway or that the defect made."]}], "vertical_levels": [{"from_charge": "+3", "to_charge": "+2", "above_valence_edge_in_hse06_ev": {"mean": 0.92, "sites": 1}, "below_conduction_edge_in_hse06_ev": {"mean": 3.51, "sites": 1}, "above_valence_edge_by_site_in_hse06_ev": [0.92, null, null, null, null, null], "notes_on_hse06": ["At 5 of the 6 sites there is no value, as a carrier lay away from the defect, the orbital nearest the gap wasn't the defect's, the changed state wasn't found on it, a calculation failed, or a relaxed state is in doubt. Any mean leaves such sites out."]}, {"from_charge": "+2", "to_charge": "+1", "above_valence_edge_in_hse06_ev": {"mean": 2.86, "standard_deviation": 0.58, "sites": 5}, "below_conduction_edge_in_hse06_ev": {"mean": 1.37, "standard_deviation": 0.41, "sites": 5}, "above_valence_edge_by_site_in_hse06_ev": [3.49, 3.08, 2.56, 3.15, null, 2.02], "notes_on_hse06": ["At 1 of the 6 sites there is no value, as a carrier lay away from the defect, the orbital nearest the gap wasn't the defect's, the changed state wasn't found on it, or a calculation failed. Any mean leaves such sites out."]}, {"from_charge": "+1", "to_charge": "+2", "above_valence_edge_in_hse06_ev": {"mean": -0.15, "standard_deviation": 0.6, "sites": 3}, "below_conduction_edge_in_hse06_ev": {"mean": 4.51, "standard_deviation": 0.65, "sites": 3}, "above_valence_edge_by_site_in_hse06_ev": [0.42, -0.77, -0.09, null, null, null], "notes_on_hse06": ["At 2 of the 6 sites it lies within the valence band.", "At 3 of the 6 sites there is no value, as a carrier lay away from the defect, the orbital nearest the gap wasn't the defect's, the changed state wasn't found on it, or a calculation failed. Any mean leaves such sites out."]}, {"from_charge": "+1", "to_charge": "0", "above_valence_edge_in_hse06_ev": {"mean": 2.72, "standard_deviation": 0.78, "sites": 5}, "below_conduction_edge_in_hse06_ev": {"mean": 1.5, "standard_deviation": 0.72, "sites": 5}, "above_valence_edge_by_site_in_hse06_ev": [4.01, 2.15, 2.87, null, 2.12, 2.45], "notes_on_hse06": ["At 1 of the 6 sites there is no value, as a carrier lay away from the defect, the orbital nearest the gap wasn't the defect's, the changed state wasn't found on it, or a calculation failed. Any mean leaves such sites out."]}, {"from_charge": "0", "to_charge": "+1", "above_valence_edge_in_hse06_ev": {"mean": 0.15, "standard_deviation": 0.38, "sites": 4}, "below_conduction_edge_in_hse06_ev": {"mean": 4.01, "standard_deviation": 0.32, "sites": 4}, "above_valence_edge_by_site_in_hse06_ev": [0.53, null, -0.27, null, 0.41, -0.04], "notes_on_hse06": ["At 2 of the 6 sites there is no value, as a carrier lay away from the defect, the orbital nearest the gap wasn't the defect's, the changed state wasn't found on it, or a calculation failed. Any mean leaves such sites out.", "At 2 of the 6 sites it lies within the valence band."]}, {"from_charge": "0", "to_charge": "−1", "above_valence_edge_in_hse06_ev": {"mean": 3.94, "standard_deviation": 0.17, "sites": 3}, "below_conduction_edge_in_hse06_ev": {"mean": 0.26, "standard_deviation": 0.3, "sites": 3}, "above_valence_edge_by_site_in_hse06_ev": [null, 4.06, 3.74, null, null, 4.01], "notes_on_hse06": ["At 3 of the 6 sites there is no value, as a carrier lay away from the defect, the orbital nearest the gap wasn't the defect's, the changed state wasn't found on it, or a calculation failed. Any mean leaves such sites out.", "At 1 of the 6 sites it lies within the conduction band."]}, {"from_charge": "−1", "to_charge": "0", "above_valence_edge_in_hse06_ev": {"mean": 1.4, "standard_deviation": 1.15, "sites": 3}, "below_conduction_edge_in_hse06_ev": {"mean": 2.78, "standard_deviation": 1.15, "sites": 3}, "above_valence_edge_by_site_in_hse06_ev": [null, 2.05, null, 0.07, null, 2.07], "notes_on_hse06": ["At 3 of the 6 sites there is no value, as a carrier lay away from the defect, the orbital nearest the gap wasn't the defect's, the changed state wasn't found on it, or a calculation failed. Any mean leaves such sites out."]}, {"from_charge": "−1", "to_charge": "−2", "above_valence_edge_in_hse06_ev": {"mean": 3.58, "standard_deviation": 0.81, "sites": 5}, "below_conduction_edge_in_hse06_ev": {"mean": 0.69, "standard_deviation": 0.67, "sites": 5}, "above_valence_edge_by_site_in_hse06_ev": [3.55, 4.95, 2.99, 3.36, 3.02, null], "notes_on_hse06": ["At 1 of the 6 sites it lies within the conduction band.", "At 1 of the 6 sites there is no value, as a carrier lay away from the defect, the orbital nearest the gap wasn't the defect's, the changed state wasn't found on it, or a calculation failed. Any mean leaves such sites out."]}, {"from_charge": "−2", "to_charge": "−1", "above_valence_edge_in_hse06_ev": {"mean": 0.83, "standard_deviation": 0.23, "sites": 4}, "below_conduction_edge_in_hse06_ev": {"mean": 3.47, "standard_deviation": 0.37, "sites": 4}, "above_valence_edge_by_site_in_hse06_ev": [0.8, 0.68, 0.67, null, 1.16, null], "notes_on_hse06": ["At 2 of the 6 sites there is no value, as a carrier lay away from the defect, the orbital nearest the gap wasn't the defect's, the changed state wasn't found on it, or a calculation failed. Any mean leaves such sites out."]}, {"from_charge": "−2", "to_charge": "−3", "above_valence_edge_in_hse06_ev": {"mean": 4.7, "standard_deviation": 0.54, "sites": 3}, "below_conduction_edge_in_hse06_ev": {"mean": -0.53, "standard_deviation": 0.5, "sites": 3}, "above_valence_edge_by_site_in_hse06_ev": [null, 5.15, null, 4.11, null, 4.85], "notes_on_hse06": ["At 3 of the 6 sites there is no value, as a carrier lay away from the defect, the orbital nearest the gap wasn't the defect's, the changed state wasn't found on it, a calculation failed, or a relaxed state is in doubt. Any mean leaves such sites out.", "At 2 of the 6 sites it lies within the conduction band."]}, {"from_charge": "−3", "to_charge": "−2", "above_valence_edge_in_hse06_ev": {"mean": 1.15, "standard_deviation": 0.29, "sites": 2}, "below_conduction_edge_in_hse06_ev": {"mean": 3.16, "standard_deviation": 0.05, "sites": 2}, "above_valence_edge_by_site_in_hse06_ev": [null, 1.35, null, 0.94, null, null], "notes_on_hse06": ["At 4 of the 6 sites there is no value, as a carrier lay away from the defect, the orbital nearest the gap wasn't the defect's, the changed state wasn't found on it, a calculation failed, or a relaxed state is in doubt. Any mean leaves such sites out."]}], "u_by_charge_in_hse06_ev": {"+2": {"mean": 2.79, "sites": 1}, "+1": {"mean": 0.52, "standard_deviation": 0.75, "sites": 4}, "0": {"mean": 1.99, "standard_deviation": 0.36, "sites": 2}, "−1": {"mean": -0.22, "standard_deviation": 0.72, "sites": 3}, "−2": {"mean": 0.13, "standard_deviation": 0.52, "sites": 2}}, "states_in_hse06": [{"charge": "+3", "sites_by_where_its_carriers_lie": {"some trapped elsewhere in the film": 5, "on or beside the defect": 1}, "sites_where_it_is_the_lowest_of_the_charges_tried_somewhere_in_the_gap": 1, "sites_where_the_lowest_charge_is_unknown_as_one_has_no_energy": 3, "sites_by_unpaired_electrons": {"1": 6}, "sites_by_element_with_most_spin": {"N": 4, "C": 2}, "sites_with_a_new_bond_between_anions": {"N–N": 1}, "the_guests_spin_and_bonds_are_of": "the 1 of these sites with no carrier elsewhere", "spin_on_the_added_C_where_the_state_has_unpaired_electrons": {"mean": 0.62, "sites": 1}, "bonds_of_the_added_C": {"N": {"mean_number": 2.0, "mean_length_angstrom": 1.28}}, "formation_energy_in_r2scan_ev": null}, {"charge": "+2", "sites_by_where_its_carriers_lie": {"on or beside the defect": 6}, "sites_where_it_is_the_lowest_of_the_charges_tried_somewhere_in_the_gap": 2, "sites_where_the_lowest_charge_is_unknown_as_one_has_no_energy": 3, "sites_by_unpaired_electrons": {"0": 6}, "bonds_of_the_added_C": {"N": {"mean_number": 2.0, "mean_length_angstrom": 1.35}, "Si": {"mean_number": 1.0, "mean_length_angstrom": 1.9}}, "formation_energy_in_r2scan_ev": {"mean": 1.85, "standard_deviation": 1.27, "sites": 6}}, {"charge": "+1", "sites_by_where_its_carriers_lie": {"on or beside the defect": 5, "some trapped elsewhere in the film": 1}, "sites_where_it_is_the_lowest_of_the_charges_tried_somewhere_in_the_gap": 2, "sites_where_the_lowest_charge_is_unknown_as_one_has_no_energy": 3, "sites_by_unpaired_electrons": {"1": 6}, "sites_by_element_with_most_spin": {"C": 4, "N": 1, "Si": 1}, "the_guests_spin_and_bonds_are_of": "the 5 of these sites with no carrier elsewhere", "spin_on_the_added_C_where_the_state_has_unpaired_electrons": {"mean": 0.56, "standard_deviation": 0.26, "sites": 5}, "bonds_of_the_added_C": {"N": {"mean_number": 1.4, "mean_length_angstrom": 1.36}, "Si": {"mean_number": 1.2, "mean_length_angstrom": 1.92}}, "formation_energy_in_r2scan_ev": {"mean": 2.28, "standard_deviation": 0.94, "sites": 6}}, {"charge": "0", "sites_by_where_its_carriers_lie": {"on or beside the defect": 5, "some trapped elsewhere in the film": 1}, "sites_where_it_is_the_lowest_of_the_charges_tried_somewhere_in_the_gap": 2, "sites_where_the_lowest_charge_is_unknown_as_one_has_no_energy": 3, "sites_by_unpaired_electrons": {"0": 6}, "the_guests_spin_and_bonds_are_of": "the 5 of these sites with no carrier elsewhere", "bonds_of_the_added_C": {"Si": {"mean_number": 1.8, "mean_length_angstrom": 1.93}, "N": {"mean_number": 1.2, "mean_length_angstrom": 1.36}}, "formation_energy_in_r2scan_ev": {"mean": 3.01, "standard_deviation": 1.19, "sites": 6}}, {"charge": "−1", "sites_by_where_its_carriers_lie": {"on or beside the defect": 6}, "sites_where_it_is_the_lowest_of_the_charges_tried_somewhere_in_the_gap": 1, "sites_where_the_lowest_charge_is_unknown_as_one_has_no_energy": 3, "sites_by_unpaired_electrons": {"1": 6}, "sites_by_element_with_most_spin": {"N": 3, "C": 3}, "spin_on_the_added_C_where_the_state_has_unpaired_electrons": {"mean": 0.41, "standard_deviation": 0.3, "sites": 6}, "bonds_of_the_added_C": {"Si": {"mean_number": 2.3, "mean_length_angstrom": 1.88}, "N": {"mean_number": 1.0, "mean_length_angstrom": 1.41}}, "formation_energy_in_r2scan_ev": {"mean": 4.99, "standard_deviation": 0.83, "sites": 6}}, {"charge": "−2", "sites_by_where_its_carriers_lie": {"on or beside the defect": 6}, "sites_where_it_is_the_lowest_of_the_charges_tried_somewhere_in_the_gap": 3, "sites_where_the_lowest_charge_is_unknown_as_one_has_no_energy": 3, "sites_by_unpaired_electrons": {"0": 6}, "bonds_of_the_added_C": {"Si": {"mean_number": 2.3, "mean_length_angstrom": 1.87}, "N": {"mean_number": 1.0, "mean_length_angstrom": 1.46}}, "formation_energy_in_r2scan_ev": {"mean": 6.81, "standard_deviation": 0.54, "sites": 6}}, {"charge": "−3", "sites_by_where_its_carriers_lie": {"some trapped elsewhere in the film": 4, "on or beside the defect": 2}, "sites_where_it_is_the_lowest_of_the_charges_tried_somewhere_in_the_gap": 3, "sites_where_the_lowest_charge_is_unknown_as_one_has_no_energy": 3, "sites_by_unpaired_electrons": {"1": 6}, "sites_by_element_with_most_spin": {"Si": 3, "C": 2, "N": 1}, "the_guests_spin_and_bonds_are_of": "the 2 of these sites with no carrier elsewhere", "spin_on_the_added_C_where_the_state_has_unpaired_electrons": {"mean": 0.68, "standard_deviation": 0.04, "sites": 2}, "bonds_of_the_added_C": {"Si": {"mean_number": 3.0, "mean_length_angstrom": 1.86}}, "formation_energy_in_r2scan_ev": null}], "film": {"cells": 6, "atoms_in_a_cell": {"N": 64, "Si": 48}, "atoms_of_all_its_cells_by_number_of_bonds_in_r2scan": {"N": {"2": 9, "3": 355, "4": 20}, "Si": {"4": 277, "5": 11}}, "density_in_r2scan_rvv10_g_per_cm3": 3.07, "static_dielectric_constant_in_r2scan": 8.51, "electronic_dielectric_constant_in_r2scan": 4.21, "gap_in_hse06_ev": 4.21, "gap_in_r2scan_ev": 3.29, "cells_found_to_trap_one_hole_stably_with_nothing_added_in_hse06": "6 of 6", "level_of_that_hole_above_valence_edge_in_hse06_ev": {"mean": 0.37, "standard_deviation": 0.08, "sites": 6}, "cells_found_to_trap_one_electron_stably_with_nothing_added_in_hse06": "6 of 6", "level_of_that_electron_above_valence_edge_in_hse06_ev": {"mean": 3.05, "standard_deviation": 0.23, "sites": 6}}, "run_times": ["a batch of r²SCAN relaxations in our DFT code, 284 runs (112 to 113 atoms): 10 to 811 s each on 16 vCPUs (AMD EPYC, Intel Xeon).", "a batch of HSE06 relaxations in our DFT code, 56 runs (112 to 113 atoms): 22 to 424 s each on 16 vCPUs (AMD EPYC).", "a batch of HSE06 single points in our DFT code, 6 runs (113 atoms): 152 to 288 s each on 16 vCPUs (AMD EPYC).", "a further HSE06 single point in our DFT code, with no result (113 atoms): 4 s on 8 vCPUs (Intel Xeon).", "a further HSE06 single point in our DFT code (113 atoms): 177 s on 16 vCPUs (Intel Xeon).", "a further HSE06 single point in our DFT code, 3 runs (113 atoms): 286 to 540 s each on 8 vCPUs (Intel Xeon).", "a further HSE06 relaxation in our DFT code (113 atoms): 183 s on 16 vCPUs (Intel Xeon).", "a further HSE06 relaxation in our DFT code, 2 runs (113 atoms): 156 to 363 s each on 8 vCPUs (Intel Xeon).", "a further r²SCAN relaxation in our DFT code (113 atoms): 42 s on 16 vCPUs (Intel Xeon).", "a further r²SCAN relaxation in our DFT code, 2 runs (113 atoms): 38 to 129 s each on 8 vCPUs (Intel Xeon)."]}